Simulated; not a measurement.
{"formula": "BaV2O5(SeO3)", "space_group": "Pnma", "property": "relaxed structure and ground state", "method": {"name": "r²SCAN", "program": "VASP 6.6.1", "in_general": "The crystal is relaxed with density functional theory in VASP, a plane-wave PAW code, using r²SCAN, a meta-GGA functional, with spin. DFT starts from a learned potential's guess (PET-MAD or PET-OMat) where that lies near the starting structure, and from the starting structure too where the guess goes far. A few collinear magnetic orders are tried wherever a moment survives, and the relaxation keeps the starting symmetry unless such an order lowers it. All this is at 0 K, for perfectly ordered crystals, without zero-point energy, spin–orbit coupling, a Hubbard U or long-range dispersion forces. VASP gives the energies, forces and stresses, and our own optimiser moves the atoms and the cell, with the stress corrected for the finite cutoff."}, "values": {"volume_Å3_per_atom": 14.18, "density_g_per_cm3": 4.35, "formation_energy_eV_per_atom": -2.336, "cohesive_energy_eV_per_atom": 5.36, "band_gap_eV": 2.12, "least_direct_gap_eV": 2.2, "magnetic_order": "none"}, "structure": {"cell": {"a": 14.064, "b": 5.366, "c": 9.021}, "sites": [["Ba", "4c", 0.0784, 0.25, 0.1993], ["V", "4c", 0.2869, 0.25, 0.4406], ["V", "4c", 0.3389, 0.25, 0.0318], ["Se", "4c", 0.1022, 0.25, 0.78], ["O", "4c", 0.2754, 0.25, 0.1885], ["O", "4c", 0.3044, 0.25, 0.6144], ["O", "4c", 0.4508, 0.25, 0.0791], ["O", "4c", 0.4851, 0.25, 0.7373], ["O", "8d", 0.1119, 0.004, 0.9065], ["O", "8d", 0.1934, 0.0132, 0.423]], "relaxed_in": "r²SCAN", "starting_structure": "a measured one from the Crystallography Open Database", "before_relaxation": {"space_group": "Pnma", "cell": {"a": 13.929, "b": 5.379, "c": 8.985}, "sites": [["Ba", "4c", 0.0768, 0.25, 0.1924], ["V", "4c", 0.2851, 0.25, 0.4332], ["V", "4c", 0.3419, 0.25, 0.0232], ["Se", "4c", 0.1009, 0.25, 0.779], ["O", "4c", 0.2772, 0.25, 0.18], ["O", "4c", 0.3011, 0.25, 0.6082], ["O", "4c", 0.4542, 0.25, 0.073], ["O", "4c", 0.4826, 0.25, 0.74], ["O", "8d", 0.1099, 0.0047, 0.9034], ["O", "8d", 0.1913, 0.0127, 0.4135]]}}, "measured": ["Measured at an unlisted temperature: a = 13.929 Å, b = 5.379 Å and c = 8.985 Å (Yeon et al., Inorganic Chemistry, 2011; COD 4327889). The relaxed volume is 1.1% larger. In the measured cell, the relaxed fractional coordinates put every atom within 0.09 Å of its measured place."], "notes_on_the_results": {"notes": ["Relaxed BaV₂O₅(SeO₃): space group Pnma, 48 atoms in the primitive cell, 14.18 Å³ per atom, 4.35 g/cm³", "Neighbours: Ba has 12 O at 2.69 to 3.24 Å. V1 has 6 O (1 at 1.59, 4 at 1.83 to 1.99 and 1 at 2.28 Å) [VO₆ octahedron, uneven bonds, angles 82 to 101°]. V2 has 4 O (1 at 1.63, 1 at 1.67 and 2 at 1.78 Å) [VO₄ tetrahedron, angles 105 to 113°]. Se has 3 O (1 at 1.65 and 2 at 1.75 Å) [SeO₃ trigonal pyramid]. O1 has 2 V at 1.67 and 2.28 Å (144° apart) and 1 Ba at 2.77 Å. O2 has 1 V at 1.59 Å and 2 Ba at 3.24 Å. O3 has 1 V at 1.63 Å and 1 Ba at 2.69 Å. O4 has 1 Se at 1.65 Å and 2 Ba at 2.85 Å. O5 has 1 Se at 1.75 Å, 1 V at 1.99 Å (Se–O–V 132°) and 2 Ba at 2.99 and 3.15 Å. O6 has 2 V at 1.78 and 1.83 Å (133° apart) and 1 Ba at 2.88 Å. The shortest V–V distance is 3.32 Å and Ba–V 3.65 Å.", "DFT ends in this structure both from the starting structure and from a learned potential's guess.", "Formation energy: −2.336 eV per atom, from bcc Ba (space group Im-3m), bcc V (space group Im-3m), trigonal Se (space group P3_121) and O₂ molecules.", "Magnetism: no moments survive from a start with parallel spins.", "Band gap (r²SCAN): 2.12 eV, indirect, from the zone-boundary point k = (0, 0.5, 0.5) to Γ. The least direct gap is 2.20 eV, at Γ. Here k is in the reciprocal axes of the conventional cell."]}, "run_times": {"this_calculation": ["The learned potential PET-OMat, first guess at the structure, which DFT may not use (48 atoms): 17 s on 4 vCPUs (AMD EPYC).", "VASP, r²SCAN single point, 3 runs (48 atoms): from 19 min to 66 min (both of those: 8 k-points, spin-polarised, light settings) on 16 vCPUs (AMD EPYC), summing to 1.7 h.", "The learned potential PET-OMat, finite-difference Hessian to precondition DFT's relaxation, 2 runs (48 atoms): 12 s each on 4 vCPUs (Intel Xeon).", "VASP, r²SCAN relaxation, 2 runs (48 atoms): 46 min (6 k-points, 6 steps) and 50 min (8 k-points, 7 steps) on 16 vCPUs.", "VASP, r²SCAN single point with band energies (48 atoms, 16 k-points, bands at 57 k-points): 64 min on 16 vCPUs (AMD EPYC).", "Together these used 71 vCPU-hours."]}}